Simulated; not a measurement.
{"formula": "NaVSi2O6", "space_group": "C2/c", "property": "relaxed structure and ground state", "method": {"name": "BLYP", "program": "dft", "in_general": "The crystal is relaxed with density functional theory in a plane-wave PAW code, using BLYP, a GGA functional, with spin. DFT starts from a learned potential's guess (PET-MAD or PET-OMat) where that lies near the starting structure, and from the starting structure too where the guess goes far. A few collinear magnetic orders are tried wherever a moment survives, and the relaxation keeps the starting symmetry unless such an order lowers it. All this is at 0 K, for perfectly ordered crystals, without zero-point energy, spin–orbit coupling, a Hubbard U or long-range dispersion forces."}, "values": {"volume_Å3_per_atom": 11.3, "density_g_per_cm3": 3.32, "formation_energy_eV_per_atom": -2.617, "band_gap_eV": 0.34, "least_direct_gap_eV": 0.36, "magnetic_order": "antiferromagnetic", "net_spin_moment_μB_per_formula_unit": 0.0, "largest_atomic_spin_moment_μB": 1.48}, "structure": {"cell": {"a": 9.865, "b": 8.872, "c": 5.406, "beta": 107.19}, "sites": [["Na", "4e", 0, 0.2039, 0.25], ["V", "4e", 0, 0.5945, 0.25], ["Si", "8f", 0.2078, 0.0898, 0.7564], ["O", "8f", 0.1175, 0.4204, 0.1483], ["O", "8f", 0.1352, 0.2545, 0.697], ["O", "8f", 0.149, 0.0033, 0.9768]], "relaxed_in": "BLYP", "starting_structure": "a measured one from the Crystallography Open Database", "before_relaxation": {"space_group": "C2/c", "cell": {"a": 9.634, "b": 8.741, "c": 5.296, "beta": 106.9}, "sites": [["Na", "4e", 0, 0.1986, 0.25], ["V", "4e", 0, 0.5949, 0.25], ["Si", "8f", 0.2082, 0.0906, 0.7608], ["O", "8f", 0.1153, 0.4205, 0.144], ["O", "8f", 0.139, 0.2569, 0.6946], ["O", "8f", 0.1476, 0.0092, 0.9868]]}}, "measured": ["Measured at 296 K: a = 9.634 Å, b = 8.741 Å, c = 5.296 Å and β = 106.90° (Ohashi et al., Acta Crystallographica C, 1994; COD 2010143). The relaxed volume is 5.9% larger. In the measured cell, the relaxed fractional coordinates put every atom within 0.08 Å of its measured place."], "notes_on_the_results": {"notes": ["Relaxed NaVSi₂O₆: space group C2/c, 20 atoms in the primitive cell, 11.30 Å³ per atom, 3.32 g/cm³", "Neighbours: Na has 8 O (6 at 2.39 to 2.44 and 2 at 2.96 Å) [4 more O at 3.54 to 3.64 Å]. V has 6 O (2 at 1.97, 2 at 2.10 and 2 at 2.13 Å) [VO₆ octahedron, angles 82 to 95°]. Si has 4 O at 1.62 to 1.67 Å [SiO₄ tetrahedron, angles 105 to 118°]. O1 has 1 Si at 1.65 Å, 2 V at 2.10 and 2.13 Å and 1 Na at 2.39 Å. O2 has 1 Si at 1.62 Å, 1 V at 1.97 Å (Si–O–V 150°) and 1 Na at 2.43 Å. O3 has 2 Si at 1.66 and 1.67 Å (141° apart) and 2 Na at 2.44 and 2.96 Å. The shortest Na–Si distance is 3.07 Å, Si–Si 3.14 Å, V–V 3.18 Å, Na–V 3.24 Å and V–Si 3.30 Å.", "Formation energy: −2.617 eV per atom, from bcc Na (space group Im-3m), bcc V (space group Im-3m), Si (space group Fd-3m) and O₂ molecules.", "Magnetism: antiferromagnetic, with no net moment. Spins are opposed in all of the V–V pairs at 3.18 Å. The spins form alternating (1 1 −2) layers, 2.6 Å apart. The moments within atomic spheres, whose radii are about 0.4 of each atom's shortest bond and so grow with it, are V ±1.48 μB.", "This is the lowest state found from 11 collinear starts. On the structure relaxed from parallel spins, rougher runs with fewer k-points give the states these energies in meV per V, by the share of V–V pairs that are opposed: this order (all at 3.21 Å and half at 5.57 Å), −0.8; all at 3.21 Å and none at 5.57 Å, −0.5; all at 3.21 Å and all at 5.57 Å, −0.4; half at 3.21 Å and half at 5.57 Å, −0.2; parallel, 0. With each relaxed and with the full k-points, this state lies 6.6 meV per V below parallel spins. The list leaves out further states, from −0.1 up.", "Band gap (BLYP): 0.34 eV, indirect. The least direct gap is 0.36 eV. That is in the zone of the magnetic cell, which is twice as large as the crystal's primitive cell and folds its bands."]}, "run_times": {"this_calculation": ["BLYP single point, 7 runs (20 atoms): from 5 s (48 k-points, light settings) to 12 s (48 k-points, spin-polarised, light settings) on 4 vCPUs (AMD EPYC), summing to 66 s.", "BLYP single point, 12 runs (spin-polarised): from 4 s (40 atoms, 24 k-points, light settings) to 25 s (40 atoms, 112 k-points) on 16 vCPUs, summing to 2.3 min.", "BLYP relaxation, 2 runs (spin-polarised): 19 s (20 atoms, 90 k-points, 9 steps) and 27 s (40 atoms, 50 k-points, 6 steps) on 16 vCPUs.", "BLYP single point with band energies, 2 runs (40 atoms, 112 k-points, spin-polarised): 59 s (bands at 44 k-points) and 65 s (bands at 173 k-points) on 16 vCPUs.", "Together these used 87 vCPU-minutes."]}}